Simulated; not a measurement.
{"formula": "K3Cu3P2", "space_group": "R-3m", "property": "band gap", "method": {"name": "HSE06, without phonons or spin–orbit coupling, but for the values that name the coupling", "program": "dft", "known_error": "In our tests on 80 compounds of Cu or Ag, HSE06 missed the measured gap by 0.35 eV on average, and was usually too narrow."}, "notes": ["Coordinates of k are in the reciprocal axes of the conventional cell."], "structure": {"cell": {"a": 5.674, "c": 19.913}, "sites": [["K", "3a", 0, 0, 0], ["K", "6c", 0, 0, 0.4084], ["Cu", "9d", 0.5, 0, 0.5], ["P", "6c", 0, 0, 0.243]], "relaxed_in": "r²SCAN", "starting_structure": "a measured one from the Crystallography Open Database"}, "values": {"band_gap_eV": 2.08, "gap_type": "direct", "valence_top_at": "zone-boundary point k = (0, 0.5, 1)", "conduction_bottom_at": "zone-boundary point k = (0, 0.5, 1)", "least_direct_gap_eV": 2.08, "band_gap_with_spin_orbit_eV": 2.07}, "ground_state": {"method": "r²SCAN", "program": "dft", "energy_above_hull_meV_per_atom": 0, "band_gap_eV": 1.45, "magnetic_order": "none"}, "notes_on_the_results": {"notes": ["The gap with spin–orbit coupling is HSE06's, less the 0.01 eV that the coupling takes from the gap in r²SCAN on this structure."]}, "run_times": {"this_property": ["HSE06 single point with band energies (8 atoms, 108 k-points, bands at 3 k-points): 12 s on 16 vCPUs (AMD EPYC).", "r²SCAN+SOC single point with band energies (8 atoms, 4×4×4 k-mesh, with a search for the band edges over many further k-points): 10 s on 16 vCPUs (AMD EPYC).", "Together these used 5.9 vCPU-minutes.", "Of these, the runs added for a study of the band edges with spin–orbit coupling (methods run: r²SCAN+SOC) used 2.7 vCPU-minutes.", "A calculation may also rest on runs that weren't added for it."]}}